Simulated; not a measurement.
{"formula": "HfCoB4", "space_group": "Pbam", "property": "optical response and colour of a metal", "method": {"name": "r²SCAN", "program": "dft", "known_error": "In our tests on 21 metals, its reflectance near 633 nm missed the measured one by 4 percentage points in the median, but by 19 to 28 in copper, TiN and AuAl₂, and in an earlier test by 38 in VN."}, "notes": ["The spectrum is that of independent particles, without local fields or spin–orbit coupling. The free electrons' damping isn't calculated, but taken as 0.1 eV. The transitions between bands are smeared by 0.1 eV, and their lifetimes, which would smooth peaks and dips, are left out.", "A reflectance is a flat surface's at normal incidence, and the colour is that of its mirror reflection in daylight. They and ε are means over polarisations. The film is free-standing and has that mean ε, and the sunlight is AM1.5G. The sphere is far smaller than the wavelength, and a value for a range is a mean over photon energy. The dip is the lowest clear local minimum from 390 to 750 nm, and its place is only rough.", "The lowest plasmon is taken as the first energy at which ε₁ rises through zero with an ε₂ under 2, or under 5 if that zero is sharp. The strongest peak of energy loss can lie far higher. Over 8 eV ε₁ often grazes zero, so the plasmon can be many eV wide, and another zero could have counted. Its energy hasn't been tested against measurement.", "The remaining notes are on the crystal's structure and ground state.", "r²SCAN puts the magnetic metals Cr, Fe and Co too low in energy beside many of their compounds, so one that has been made can seem unstable, most of all where that element is among its competing phases."], "structure": {"cell": {"a": 5.747, "b": 11.158, "c": 3.201}, "sites": [["Hf", "4g", 0.1287, 0.151, 0], ["Co", "4g", 0.1375, 0.4105, 0], ["B", "4h", 0.0227, 0.6934, 0.5], ["B", "4h", 0.1142, 0.5475, 0.5], ["B", "4h", 0.1329, 0.9671, 0.5], ["B", "4h", 0.2101, 0.8129, 0.5]], "relaxed_in": "r²SCAN", "starting_structure": "a calculated one from the Open Quantum Materials Database"}, "values": {"unscreened_plasma_energy_of_free_electrons_eV": 2.95, "least_unscreened_plasma_energy_over_polarisations_eV": 2.34, "polarisation_of_plasmon_and_onset": "along c", "lowest_plasmon_eV": 23.17, "interband_onset_eV": null, "reflectance_percent": {"450 nm": 39, "550 nm": 43, "633 nm": 48, "650 nm": 50}, "permittivity_at_633_nm": {"ε1": 1.1, "ε2": 16}, "dip_in_reflectance": {"wavelength_nm": 470, "reflectance_percent": 38}, "interband_ε2": {"0.5 eV": 64, "0.75 eV": 51, "1 eV": 34, "1.25 eV": 25, "1.5 eV": 20, "2 eV": 15, "3 eV": 12, "5 eV": 11}, "colour_CIELAB": {"L*": 72, "a*": 2, "b*": 6, "C*": 6}, "sunlight_absorbed_by_an_opaque_piece_percent": 48, "daylight_through_a_10_nm_film_percent": 32, "width_of_hyperbolic_range_eV": 0.0, "absorption_of_a_small_sphere_in_water_um2_per_um3": {"400 to 700 nm": 15, "700 to 1350 nm": 6.0}, "mean_interband_ε2_from_800_to_2500_nm": 37}, "ground_state": {"method": "r²SCAN", "program": "dft", "energy_above_hull_meV_per_atom": 20, "magnetic_order": "none"}, "notes_on_the_results": {"notes": ["The free electrons' plasma energy is 2.95 eV (3.1 along a, 2.3 along b and 3.4 along c). The plasmon is given for light polarised along c, where the crystal conducts best. That polarisation's ε₁ first rises through zero at 1.30 eV, but with an ε₂ of 25 that is too damped to count as a plasmon. The lowest zero that is sharp, or has little loss, is the plasmon at 23.17 eV.", "For light polarised along c, the ε₂ of the transitions between bands is already over 1 at 0.3 eV, the lowest energy that is looked at, so no onset is given. A clear window, in which it stays under 1 just above the plasmon, is looked for only where the plasmon lies under 5 eV.", "At 633 nm, depending on the polarisation, it reflects 47% along a, 45% along b and 53% along c, a contrast of 7 points by the unrounded values.", "The absorption of a small sphere of it in water has no strong, clear peak between 0.5 and 5 eV, but rises to 40 μm² per μm³ by 5 eV. The sphere's plasmon needs ε₁ near −3.5 and a small ε₂.", "From 4.79 eV to 7.53 eV, ε₁ is negative for one polarisation and positive for another, and that is the widest of several such stretches. But to count as hyperbolic it has to be larger in size than ε₂ in both, and no such range is 0.05 eV wide. Within that stretch it comes nearest at 6.19 eV, where ε is 1.5 + 7.3i along a, 2.1 + 7.0i along b and −2.1 + 7.1i along c."]}, "run_times": {"this_property": ["r²SCAN single point with independent-particle optics (24 atoms, 288 k-points, 144-point k-mesh for the optics, 225 bands, k·p interpolation between the k-points): 34 s on 16 vCPUs (AMD EPYC)."]}}